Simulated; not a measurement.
{"formula": "Ba3NiIr2O9", "space_group": "P6_3/mmc", "property": "electric field gradients and quadrupole couplings", "method": {"name": "r²SCAN+U (U = 2.4 eV on Ni)", "program": "our DFT code", "known_error": "These runs use our DFT code's usual PAW data, as the ground state did."}, "notes": ["The gradients are for atoms at rest. Vzz is the tensor's principal value of largest size. A coupling is the size of eQVzz/h, for the isotope's tabulated quadrupole moment Q (Stone, IAEA, INDC(NDS)-0833, 2021). A site's number counts its element's sites in the structure's order.", "Spin–orbit coupling is left out, which can move the gradients at and beside Ir. In our tests it moved some heavy elements' by next to nothing, and Bi's in Bi₂Se₃ by over half.", "The gradients are those of the magnetic state, whose order, uneven filling of the orbitals or slight distortion can give a site a gradient or an asymmetry that the structure's symmetry forbids. Where it makes a site's atoms differ, the largest is given. An NQR line leaves out the hyperfine field of that order, which would split it.", "The gradient at Ir depends on how its open d shell is filled, which spin–orbit coupling, left out here, can change. In our tests on four salts of Fe with nearly degenerate d orbitals, the splittings were mostly 1.6 to 3 times too large.", "The remaining notes are on the crystal's structure and ground state.", "The magnetic orders were compared without spin–orbit coupling, which is strong on Ir, and can change which is lowest.", "r²SCAN+U can choose the wrong magnetic order, or give one to a crystal that really has none."], "caution": "Some of these results are doubtful; see the notes after them.", "structure": {"cell": {"a": 5.765, "c": 14.234}, "sites": [["Ba", "2b", 0, 0, 0.25], ["Ba", "4f", "1/3", "2/3", 0.0856], ["Ni", "2a", 0, 0, 0], ["Ir", "4f", "1/3", "2/3", 0.6563], ["O", "6h", 0.5139, 0.0278, 0.25], ["O", "12k", 0.1706, 0.3412, 0.5824]], "relaxed_in": "r²SCAN+U (U = 2.4 eV on Ni)", "starting_structure": "a calculated one from the Materials Project"}, "values": {"sites": {"Ba1": {"Vzz_1e21_V_per_m2": 0.16, "asymmetry": 0.0, "isotope": "137Ba", "quadrupole_coupling_size_MHz": 0.887, "highest_NQR_line_MHz": 0.443}, "Ba2": {"Vzz_1e21_V_per_m2": 3.54, "asymmetry": 0.0, "isotope": "137Ba", "quadrupole_coupling_size_MHz": 20.2, "highest_NQR_line_MHz": 10.1}, "Ni": {"Vzz_1e21_V_per_m2": -0.06, "asymmetry": 0.0, "isotope": "61Ni", "quadrupole_coupling_size_MHz": 0.245, "highest_NQR_line_MHz": 0.123}, "Ir": {"Vzz_1e21_V_per_m2": -4.41, "asymmetry": 0.0, "Vzz_axis": "along c", "isotope": "191Ir", "quadrupole_coupling_size_MHz": 87.0, "highest_NQR_line_MHz": 43.5}, "O1": {"Vzz_1e21_V_per_m2": -7.67, "asymmetry": 0.24, "isotope": "17O", "quadrupole_coupling_size_MHz": 4.75, "highest_NQR_line_MHz": 1.41}, "O2": {"Vzz_1e21_V_per_m2": 10.2, "asymmetry": 0.13, "isotope": "17O", "quadrupole_coupling_size_MHz": 6.32, "highest_NQR_line_MHz": 1.89}}}, "ground_state": {"method": "r²SCAN+U", "program": "our DFT code", "energy_above_hull_meV_per_atom": 10, "magnetic_order": "ferromagnetic"}, "notes_on_the_results": {"notes": ["By Löwdin's projections in our DFT code, Ir's d orbitals hold 6.84 electrons, and dxy + dx²−y² − (dxz + dyz)/2 − dz² is −0.01, with z along the axis of Vzz. These counts move charge from anions to cations, so they compare only between sites with like neighbours, and to about 0.03 electron. A positive imbalance makes Vzz more positive, but uneven p orbitals, which aren't counted, often outweigh it.", "The gradient at Ir is less sure than the known error says.", "The gradient at Ni is less sure than the known error says. In our repeats of gradients over 0.3 × 10²¹ V/m² that passed our other checks, our DFT code's and VASP's sizes differed by over a quarter at 17 of 48 sites of Ni, against 4% of the sites of most other elements.", "At Ba1, Ba2, Ni, O1 and O2, a coarser mesh of k-points may change the gradient by up to a quarter, or by 0.04 × 10²¹ V/m² where it is small.", "The remaining notes are on the crystal's structure and ground state.", "The Ir ions lie on a symmetry axis and, by a rough count from the net moment, may have their d level partly filled. Uniform strains that split it led to no clearly lower state, but no run started from a Jahn–Teller distortion that alternates from ion to ion. So r²SCAN+U could have missed a gap that needs such a distortion, or an order of the orbitals or charges.", "The electrons with a U may settle in several states, and this is the lowest that a search found in this cell.", "The crystal comes out as a metal with its U, which suits insulators: a U favours moments, and an order of charges or orbitals that would open a gap can be missed.", "Spin–orbit coupling takes the ground state's density of states at the Fermi level from 0.43 to 0.26 per eV per atom."]}, "run_times": {"this_property": ["Our DFT code, r²SCAN+U single point with electric field gradients (30 atoms, 324 k-points, spin-polarised): 3.1 min on 4 vCPUs (Intel Xeon).", "Our DFT code, r²SCAN+U single point with electric field gradients on a coarser k-mesh as a check (30 atoms, 147 k-points, spin-polarised): 3.3 min on 4 vCPUs (Intel Xeon).", "Our DFT code, r²SCAN+U single point (30 atoms, 576 k-points, spin-polarised): 1.9 min on 16 vCPUs (AMD EPYC).", "Together these used 55 vCPU-minutes."]}}